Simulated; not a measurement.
{"material": "amorphous Si₀.₇Al₀.₃O₁.₈₅ on GaN", "family": "amorphous insulators on GaN and silicon carbide", "design": {"channel": "GaN", "host": "Si", "guest": "Al", "share": 0.3, "nitrogen": 0}, "what": "band alignment of amorphous Si₀.₇Al₀.₃O₁.₈₅ on GaN(0001)", "method": "The line-up is the mean of 10 stacks in r²SCAN, and the insulator's edges are the median of 6 vibrating cells in dielectric-dependent PBE0. All were quenched with the learned potential PET-MAD. The channel's edges are HSE06's, with spin–orbit coupling. The code is our DFT code, but for the channel's lattice and spin–orbit shift and the permittivity, which are VASP's. The interfaces are abrupt, with no interlayer. A stack has a gap if r²SCAN gives it over 0.3 eV at its one k-point. The others are averaged in, and the barriers are unsound if they are the majority. The optical permittivity is from r²SCAN in VASP.", "check_against_measurements": {"summary": "Barriers for holes were compared with 18 photoemission values from three groups, mostly of simple oxides on GaN. A change of insulator within one group's values was 0.63 eV off, against 1.03 eV for predicting no change, but among the metal oxides alone it was hardly better than predicting no change. Barriers for electrons failed the same check (1.6 eV off, no better than no change), and oxynitrides, the interface's own dipole and the other properties are unchecked.", "properties": {"barrier for holes": {"bar": "missed, with an error in a change of 0.63 eV, where 0.5 was allowed and predicting no change gives 1.03", "least_change_taken_as_resolved": "0.65 eV"}}, "failed": {"barrier for electrons": "an error in a change of 1.63 eV, against a bar of 0.50 and 1.60 for predicting no change"}}, "caveats": ["The hybrid's gaps of these glasses can miss those of real films by about 2 eV either way. Silica's is 9.9 eV against a measured 8.9 (Afanas'ev and Stesmans, 2000), and MgO's barriers on GaN are 2.3 eV for holes and 0.1 for electrons, against a measured 1.2 and 2.8 (Supardan and colleagues, 2019)."], "caution": "Some of these results are doubtful; see the notes after them.", "against_photoemission": "This very pair wasn't compared. In the check's SiO₂ on GaN, the barrier for holes is within 0.1 eV of the median of 2 series of measurements (whose values span 1.2 eV). This design may miss by another amount.", "percent_of_stacks_with_a_gap": 90.0, "channel_gap_ev": 3.154, "values": {"electron_barrier_ev": 3.995, "hole_barrier_ev": 1.79, "insulator_gap_ev": 8.938, "density_g_cm3": 2.286, "optical_permittivity": 2.199}, "standard_errors_of_sampling": {"electron_barrier_ev": 0.201, "hole_barrier_ev": 0.216, "insulator_gap_ev": 0.065, "density_g_cm3": 0.044, "optical_permittivity": 0.028}, "definitions": "The barrier for holes is the channel's valence edge less the insulator's, and that for electrons is the insulator's conduction edge less the channel's. By our own rule, the glass's valence edge passes over one filled level for every 20 anions, which in oxides usually puts it 0.2 to 0.7 eV under the highest, and with nitrogen can put it further. Its conduction edge passes over up to as many empty levels that are spread over fewer than ten atoms.", "notes_on_the_results": {"known_limit": "Against 12 measured cases on GaN and SiC, ten of this method's conduction edges were within about 0.8 eV, as often high as low. MgO's was about 3 eV too low, and that of an oxide of Al and Ti 1.5 eV too high. So a change in the barrier for electrons between insulators was no better than predicting none. "}, "run_times": ["r²SCAN and HSE06 on the channel's crystal in our DFT code (4 atoms): 11 s on 16 vCPUs (Intel Xeon).", "melt, quench and vibrations of the glass with PET-MAD, 6 runs (114 atoms): 998 to 3,211 s each on 4 vCPUs (AMD EPYC, Intel Xeon).", "r²SCAN relaxation of the glass in our DFT code, 6 runs (114 atoms): 89 to 119 s each on 16 vCPUs (AMD EPYC).", "levels of the glass in our DFT code, once with HSE06 and twice with dielectric-dependent PBE0, 6 runs (114 atoms): 182 to 553 s each on 16 vCPUs (AMD EPYC).", "melt and quench of the insulator on the channel with PET-MAD, 10 runs (291 atoms): 747 to 2,075 s each on 16 vCPUs (AMD EPYC, Intel Xeon).", "r²SCAN relaxation of the stack in our DFT code, 10 runs (381 atoms): 231 to 730 s each on 16 vCPUs (AMD EPYC)."]}